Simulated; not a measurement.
{"formula": "Nb4Mo2Al3C3", "space_group": "C2/c", "property": "relaxed structure and formation energy", "method": {"name": "r²SCAN", "program": "dft", "known_error": "On alloys and other crystals with few anions or none in our tests, it missed measured formation enthalpies by 0.05 eV per atom and volumes by 1.5% on average. Its competing phases and elements may have used any of our builds. Put on one zero, their energies agreed within 0.13 meV per atom in nine of ten, but about one magnetic run in fifty ended in another state."}, "notes": ["A learned potential took the relaxation's first steps, and DFT finished it. No distortion of lower symmetry was looked for, except any that an order of spins or orbitals brings, so the crystal may be unstable against one.", "The hull is built from a list of measured and predicted phases of these elements, in the same method. Most of those were relaxed by a learned potential and then loosely by DFT, which in a few left the potential's cell as it was.", "In our tests the cohesive energies of 22 transition metals missed by 0.4 eV per atom on average, and a compound carries its elements' errors in proportion.", "The states at the Fermi level are averaged over about 0.1 eV.", "A label such as Nb1 counts that element's sites, in the structure's order.", "The formation energy is relative to bcc Nb, bcc Mo, fcc Al and graphite.", "Our list of phases has no other structure of this formula, so none was compared."], "values": {"formation_energy_eV_per_atom": -0.471, "energy_above_hull_meV_per_atom": 78, "cohesive_energy_eV_per_atom": 6.35, "band_gap_eV": 0.0, "states_at_fermi_level_per_eV_per_atom": 0.34, "unenhanced_sommerfeld_coefficient_mJ_per_K2_per_mol_of_atoms": 0.81, "density_g_per_cm3": 6.7, "volume_Å3_per_atom": 14.06, "magnetic_order": "none", "dimensions_of_bonding": 3, "is_polar": false, "nearest_neighbours_Å": {"Mo–C": 2.13, "Nb–C": 2.17, "Mo–Al": 2.78}, "neighbours": {"Nb1 and Nb2": "3 C at 2.17 Å, 3 Al at 2.85 to 2.86 Å, 4 Mo at 3.00 to 3.09 Å and 5 Nb at 3.07 to 3.09 Å", "Mo": "3 C at 2.13 Å, 3 Al (2 at 2.78 and 1 at 2.79 Å), 1 Mo at 2.93 Å and 8 Nb (2 at 3.00, 2 at 3.08 and 4 at 3.09 Å)", "Al1 and Al2": "2 Mo at 2.78 to 2.79 Å, 6 Al (2 at 2.83 and 4 at 3.21 to 3.22 Å) and 4 Nb at 2.85 to 2.86 Å [anticuboctahedron]", "C1": "2 Mo at 2.13 Å and 4 Nb at 2.17 Å [CMo₂Nb₄ octahedron]", "C2": "2 Mo at 2.13 Å and 4 Nb at 2.17 Å [CMo₂Nb₄ octahedron]"}, "lowest_mixture_of_other_formulas": [{"formula": "Nb6C5", "space_group": "P3_112", "share_of_atoms": 0.55, "formation_energy_eV_per_atom": -0.702, "structure_is_by_analogy": true}, {"formula": "Mo3Al", "space_group": "Pm-3n", "share_of_atoms": 0.168, "formation_energy_eV_per_atom": -0.257, "structure_is_from": "the Materials Project"}, {"formula": "Mo3Al8", "space_group": "C2/m", "share_of_atoms": 0.148, "formation_energy_eV_per_atom": -0.372, "structure_is_from": "the Materials Project"}, {"formula": "NbAl3", "space_group": "I4/mmm", "share_of_atoms": 0.133, "formation_energy_eV_per_atom": -0.481, "structure_is_from": "the Materials Project"}], "energy_above_that_mixture_meV_per_atom": 78}, "structure": {"cell": {"a": 9.252, "b": 5.339, "c": 14.011, "beta": 102.76}, "sites": [["Nb", "8f", 0.1139, 0.084, 0.0914], ["Nb", "8f", 0.2198, 0.0831, 0.4085], ["Mo", "8f", 0.0544, 0.417, 0.9148], ["Al", "4e", 0, 0.8901, 0.25], ["Al", "8f", 0.1531, 0.4306, 0.2501], ["C", "4c", 0.25, 0.25, 0], ["C", "8f", 0.0838, 0.2483, 0.5]], "relaxed_in": "r²SCAN", "before_relaxation": {"source": "a calculated one from the Open Quantum Materials Database", "space_group": "C2/c", "cell": {"a": 9.317, "b": 5.38, "c": 14.003, "beta": 102.87}, "sites": [["Nb", "8f", 0.1141, 0.0839, 0.0917], ["Nb", "8f", 0.2195, 0.0832, 0.4082], ["Mo", "8f", 0.0547, 0.4169, 0.9153], ["Al", "4e", 0, 0.8896, 0.25], ["Al", "8f", 0.1533, 0.4298, 0.2499], ["C", "4c", 0.25, 0.25, 0], ["C", "8f", 0.0836, 0.249, 0.5]]}}, "notes_on_the_results": {"notes": ["Through its 3 C, each Nb shares edges with 2 Nb and 1 Mo, and corners with 5 Nb (Nb–C–Nb 90 to 180°) and 4 Mo. Through its 3 C, Mo shares edges with 2 Nb and 1 Mo, and corners with 8 Nb and 1 Mo (Mo–C–Mo 180°). That count leaves out Al.", "No lower state came from starting with parallel or opposed spins."]}, "run_times": {"relaxation_and_ground_state": ["The learned potential PET-MAD, first guess at the structure, which DFT may not use (24 atoms): 16 s on 4 vCPUs (AMD EPYC).", "r²SCAN single point, 12 runs: from 11 s (24 atoms, 120 k-points, light settings) to 69 s (48 atoms, 60 k-points, spin-polarised, light settings) on 16 vCPUs, summing to 5.3 min.", "r²SCAN relaxation (24 atoms, 120 k-points, 6 steps): 15 s on 16 vCPUs (AMD EPYC).", "r²SCAN single point with band energies (24 atoms, 144 k-points, bands at 164 k-points): 20 s on 16 vCPUs (AMD EPYC).", "Together these used 95 vCPU-minutes."]}}